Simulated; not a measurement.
{"formula": "VTc2O9", "space_group": "Cmc2_1", "property": "relaxed structure and formation energy", "method": {"name": "r²SCAN+rVV10", "program": "dft", "known_error": "On layered crystals in our tests, it missed measured formation enthalpies by 0.08 eV per atom and volumes by 1.9% on average. Its competing phases and elements may have used any of our builds. Put on one zero, their energies agreed within 0.13 meV per atom in nine of ten, but about one magnetic run in fifty ended in another state."}, "notes": ["A learned potential took the relaxation's first steps, and DFT finished it. No distortion of lower symmetry was looked for, except any that an order of spins or orbitals brings, so the crystal may be unstable against one.", "The hull is built from a list of measured and predicted phases of these elements, in the same method. Most of those were relaxed by a learned potential and then loosely by DFT, which in a few left the potential's cell as it was.", "In our tests the cohesive energies of 22 transition metals missed by 0.4 eV per atom on average, and a compound carries its elements' errors in proportion.", "The density takes Tc's mass number as 98.", "A label such as Tc1 counts that element's sites, in the structure's order.", "The formation energy is relative to bcc V, hcp Tc and O₂ molecules.", "Our list of phases has no other structure of this formula, so none was compared.", "Technetium has no stable isotope, so this crystal is radioactive.", "Its gap is called direct or indirect in the zone of the magnetic cell, which is twice as large as the crystal's primitive cell and folds its bands.", "Without a U, the gap in r²SCAN+rVV10 of a compound with moments on an open d shell can be several times too narrow.", "r²SCAN+rVV10 can choose the wrong magnetic order, or give one to a crystal that really has none."], "structure": {"cell": {"a": 5.58, "b": 14.423, "c": 8.75}, "sites": [["V", "4a", 0, 0.1169, 0], ["Tc", "4a", 0, 0.2242, 0.4192], ["Tc", "4a", 0, 0.4745, 0.0934], ["O", "4a", 0, 0.0659, 0.8423], ["O", "4a", 0, 0.1295, 0.5309], ["O", "4a", 0, 0.1926, 0.2317], ["O", "4a", 0, 0.3997, 0.242], ["O", "4a", 0, 0.4161, 0.9265], ["O", "8b", 0.2447, 0.212, 0.9634], ["O", "8b", 0.2517, 0.4536, 0.6052]], "relaxed_in": "r²SCAN+rVV10", "before_relaxation": {"source": "a guess, made by putting other elements into another crystal's structure, and relaxing or resizing it with learned potentials", "space_group": "Cmc2_1", "cell": {"a": 5.703, "b": 14.971, "c": 9.03}, "sites": [["V", "4a", 0, 0.1268, 0], ["Tc", "4a", 0, 0.225, 0.4107], ["Tc", "4a", 0, 0.49, 0.0897], ["O", "4a", 0, 0.0766, 0.8447], ["O", "4a", 0, 0.1317, 0.5112], ["O", "4a", 0, 0.202, 0.2251], ["O", "4a", 0, 0.4197, 0.235], ["O", "4a", 0, 0.4298, 0.9338], ["O", "8b", 0.2498, 0.2146, 0.9569], ["O", "8b", 0.2495, 0.4416, 0.5992]]}}, "values": {"formation_energy_eV_per_atom": -1.736, "energy_above_hull_meV_per_atom": 8, "cohesive_energy_eV_per_atom": 5.39, "band_gap_eV": 0.9, "gap_is_direct": true, "least_direct_gap_eV": 0.9, "density_g_per_cm3": 3.69, "volume_Å3_per_atom": 14.67, "magnetic_order": "antiferromagnetic", "kind_of_order_is_decided_in_this_method": true, "net_moment_μB_per_formula_unit": 0.0, "dimensions_of_bonding": 2, "is_polar": true, "nearest_neighbours_Å": {"V–O": 1.56, "Tc–O": 1.68}, "neighbours": {"V": "6 O (1 at 1.56, 4 at 1.95 to 1.96 and 1 at 2.30 Å) [VO₆ octahedron, uneven bonds, angles 79 to 101°]", "Tc1 and Tc2": "4 O at 1.68 to 1.75 Å [TcO₄ tetrahedron]", "O1": "1 V at 1.56 Å", "O2, O4 and O5": "1 Tc at 1.68 to 1.69 Å", "O3": "1 Tc at 1.70 Å and 1 V at 2.30 Å (Tc–O–V 167°)", "O6 and O7": "1 Tc at 1.74 to 1.75 Å and 1 V at 1.95 to 1.96 Å (Tc–O–V 148 to 168°)"}, "shortest_distances_of_other_pairs_Å": {"V–Tc": 3.56}, "lowest_mixture_of_other_formulas": [{"formula": "Tc2O7", "space_group": "Pbca", "share_of_atoms": 0.509, "formation_energy_eV_per_atom": -1.387, "structure_is_from": "the Materials Project"}, {"formula": "V2O5", "space_group": "P4/n", "share_of_atoms": 0.292, "formation_energy_eV_per_atom": -2.507, "structure_is_from": "our own calculations"}, {"formula": "Tc18O49", "space_group": "P2/m", "share_of_atoms": 0.199, "formation_energy_eV_per_atom": -1.538, "structure_is_by_analogy": true}], "energy_above_that_mixture_meV_per_atom": 8}, "notes_on_the_results": {"notes": ["Through its 6 O, V shares corners with 5 Tc. Through its 4 O, Tc1 shares corners with 3 V. Through its 4 O, Tc2 shares corners with 2 V.", "The strongest bonds, judged by their lengths, form layers, and the shortest contact between those is O–O at 2.89 Å.", "The V₂O₅ in the mixture lies 13 meV per atom below a measured form, which is in space group Pmmn (COD 2020756)."]}, "run_times": {"relaxation_and_ground_state": ["The learned potential PET-OMat, first guess at the structure, which DFT may not use (24 atoms): 11 s on 4 vCPUs (AMD EPYC).", "r²SCAN+rVV10 single point, 2 runs (24 atoms): 21 s (48 k-points, light settings) and 29 s (24 k-points, spin-polarised) on 4 vCPUs (Intel Xeon).", "r²SCAN+rVV10 single point, 9 runs (spin-polarised): from 20 s (24 atoms, 48 k-points, light settings) to 72 s (24 atoms, 192 k-points) on 16 vCPUs (Intel Xeon), summing to 5.8 min.", "r²SCAN+rVV10 relaxation, 7 runs: from 24 s (24 atoms, 120 k-points, 5 steps) to 2.2 min (48 atoms, 60 k-points, spin-polarised, 2 steps) on 16 vCPUs, summing to 7.3 min.", "r²SCAN+rVV10 single point with band energies, 3 runs (48 atoms, 60 k-points, spin-polarised): from 2.0 min (bands at 19 k-points) to 3.9 min (bands at 76 k-points) on 16 vCPUs (Intel Xeon), summing to 8.4 min.", "Together these used 5.8 vCPU-hours."]}}